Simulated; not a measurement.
{"formula": "Ca3Pd2P3", "space_group": "Cmcm", "property": "relaxed structure and formation energy", "method": {"name": "r²SCAN", "program": "dft", "known_error": "On compounds other than oxides and halides in our tests, it missed measured formation enthalpies by 0.06 eV per atom and volumes by 1.6% on average. Its competing phases and elements may have used any of our builds. Put on one zero, their energies agreed within 0.13 meV per atom in nine of ten, but about one magnetic run in fifty ended in another state."}, "notes": ["A learned potential took the relaxation's first steps, and DFT finished it. No distortion of lower symmetry was looked for, except any that an order of spins or orbitals brings, so the crystal may be unstable against one.", "The hull is built from a list of measured and predicted phases of these elements, in the same method. Most of those were relaxed by a learned potential and then loosely by DFT, which in a few left the potential's cell as it was.", "In our tests the cohesive energies of 22 transition metals missed by 0.4 eV per atom on average, and a compound carries its elements' errors in proportion.", "The states at the Fermi level are averaged over about 0.1 eV.", "A label such as Ca1 counts that element's sites, in the structure's order.", "The formation energy is relative to fcc Ca, fcc Pd (ferromagnetic in r²SCAN, unlike the real metal; the moments lower that metal by about 10 meV per Pd atom) and black P (measured enthalpies usually start from red P or else from white P, which lies higher).", "Our list of phases has no other structure of this formula, so none was compared."], "values": {"formation_energy_eV_per_atom": -1.153, "energy_above_hull_meV_per_atom": 17, "cohesive_energy_eV_per_atom": 4.23, "band_gap_eV": 0.0, "states_at_fermi_level_per_eV_per_atom": 0.3, "unenhanced_sommerfeld_coefficient_mJ_per_K2_per_mol_of_atoms": 0.71, "density_g_per_cm3": 4.39, "volume_Å3_per_atom": 20.15, "magnetic_order": "none", "dimensions_of_bonding": 3, "is_polar": false, "nearest_neighbours_Å": {"P–P": 2.21, "Pd–P": 2.39, "Ca–P": 2.93}, "neighbours": {"Ca1": "5 P (2 at 2.93, 1 at 3.03 and 2 at 3.05 Å) and 4 Pd at 2.97 Å", "Ca2": "7 P at 3.04 to 3.17 Å and 4 Pd (1 at 3.04, 2 at 3.06 and 1 at 3.14 Å)", "Pd": "3 P (2 at 2.39 and 1 at 2.47 Å) and 6 Ca at 2.97 to 3.14 Å [PdP₃ trigonal plane]", "P1": "2 Pd at 2.47 Å (107° apart) and 7 Ca (1 at 3.03, 2 at 3.05 and 4 at 3.16 Å)", "P2": "1 P at 2.21 Å, 2 Pd at 2.39 Å and 6 Ca at 2.93 to 3.17 Å"}, "shortest_distances_of_other_pairs_Å": {"Ca–Ca": 3.76, "Pd–Pd": 3.97}, "lowest_mixture_of_other_formulas": [{"formula": "CaPdP", "space_group": "Pmc2_1", "share_of_atoms": 0.75, "formation_energy_eV_per_atom": -1.133, "structure_is_by_analogy": true}, {"formula": "CaP", "space_group": "P-62m", "share_of_atoms": 0.25, "formation_energy_eV_per_atom": -1.283, "structure_is_from": "the Materials Project"}], "energy_above_that_mixture_meV_per_atom": 17}, "structure": {"cell": {"a": 4.141, "b": 10.537, "c": 14.777}, "sites": [["Ca", "4c", 0, 0.0715, 0.25], ["Ca", "8f", 0, 0.3569, 0.0972], ["Pd", "8f", 0, 0.3558, 0.6155], ["P", "4c", 0, 0.7835, 0.25], ["P", "8f", 0, 0.0756, 0.0518]], "relaxed_in": "r²SCAN", "before_relaxation": {"source": "a calculated one from the Alexandria database", "space_group": "Cmcm", "cell": {"a": 4.16, "b": 10.592, "c": 14.849}, "sites": [["Ca", "4c", 0, 0.0694, 0.25], ["Ca", "8f", 0, 0.3561, 0.0969], ["Pd", "8f", 0, 0.3559, 0.6161], ["P", "4c", 0, 0.7827, 0.25], ["P", "8f", 0, 0.0751, 0.052]]}}, "notes_on_the_results": {"notes": ["Through its 5 P, Ca1 shares faces with 2 Ca, edges with 4 Ca and 4 Pd, and corners with 14 Ca (Ca–P–Ca 86 to 137°) and 2 Pd. Through its 7 P, Ca2 shares faces with 4 Ca, edges with 7 Ca and 4 Pd, and corners with 10 Ca and 6 Pd. Through its 3 P, Pd shares edges with 6 Ca, and corners with 7 Ca and 3 Pd (Pd–P–Pd 107 to 120°).", "The relaxed crystal is itself among the listed phases, one from Alexandria.", "No moments survive from a start with parallel spins."]}, "run_times": {"relaxation_and_ground_state": ["The learned potential PET-MAD, first guess at the structure, which DFT may not use (16 atoms): 22 s on 4 vCPUs (AMD EPYC).", "r²SCAN single point, 4 runs (16 atoms): from 17 s (40 k-points, spin-polarised) to 51 s (120 k-points, spin-polarised, light settings) on 4 vCPUs, summing to 2.1 min.", "r²SCAN relaxation (16 atoms, 120 k-points, 7 steps): 63 s on 4 vCPUs (Intel Xeon 6975P-C).", "r²SCAN single point with band energies (16 atoms, 160 k-points, bands at 147 k-points): 44 s on 4 vCPUs (Intel Xeon 6975P-C).", "Together these used 17 vCPU-minutes."]}}